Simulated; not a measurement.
{"kind": "a ferroelectric domain wall in a random alloy", "material": "Ga₀.₇₅₀Sc₀.₂₅₀N", "phase": "wurtzite (P6₃mc), whose non-polar parent has flat hexagonal layers. That phase is assumed, and needn't be the stable one, nor switch in practice", "condition": "on its own relaxed lattice", "wall": "180° wall on (21-30), an IDB* with a kink every 2½ cells, whose step moves those kinks", "method": "Plane-wave PAW DFT at 0 K, with no applied field and no zero-point energy, in the DFT code, whose builds are named with the runs below. The main method is r²SCAN+rVV10, on whose forces the structures were relaxed. The periodic cell has 216 sites and two walls, and is 29 Å long. It holds one random arrangement (number 1), with the guests spread evenly over the planes, and its lattice is the single domain's, relaxed in the host's shape. The wall's energy is the mean of four walls, from two cells in which the domains have changed places, so that the alloy's local preference for either domain cancels. One wall was then put at four places, 1.1 Å apart, which climbing elastic bands join. The learned potential PET-MAD proposed starts and steps. It relaxed 6 shaken copies of each single domain, 11 of each place of the wall and several starting paths for each band, and DFT tried the lowest. A copy of a single domain in which a row had reversed wasn't counted, though in a rich alloy one can be lower. The values in r²SCAN, PBEsol, LDA and HSE06 are single points on the main method's structures, stretched as each one's lattice of the pure host is, which tend to agree better than separate relaxations would. In a rich alloy the pure host's stretch leaves the other methods under stress. The DFT code's energies are on a shifted 2×2×1 k-mesh, at a cutoff of 540 eV (510 in HSE06). Its search for lower electronic states was on for each of those points, which were closed shells, without spin. Each step reverses only two columns, so its barrier goes by the few cations in those, and no mean is given.", "numerical_checks": "One arrangement in a small cell is only a sample. Along one series of AlScN the wall's energy strayed from a smooth trend by up to about 20%. Barriers hold only for the cell that is named, since in AlN eight lone defects' effects on one changed by 100% of their mean size, on average, in a cell of twice the area.", "series": ["The 180° wall on (21-30), an IDB* with a kink every 2½ cells, whose step moves those kinks, in GaN alloyed with Sc, in arrangement 1, changing the share of its Ga that is replaced", "The 180° wall on (21-30), an IDB* with a kink every 2½ cells, whose step moves those kinks, in GaN with about 25% of its Ga replaced, in arrangement 1, changing the guests"], "lab_check": "No measured barrier or binding energy was found, nor any directly measured wall energy, so those are unchecked. The main method met five of six marks on walls' structure and gap, which were set beforehand. At GaN's (10-10) wall one domain's Ga layers lie 7.5 pm along c from the other's N layers, against a measured 8 ± 1 (7% less), and the wall expands by 4.7 pm, against 0 ± 4, which is the miss (1.7% of the planes' spacing; Labat et al., doi:10.1021/acsnano.5b03857). That plane is lower than (11-20), as is seen. The gap there is unchanged within 0.4%, where luminescence suggests a fall of 0.55% (arXiv:1607.04036). That met its mark only barely, so small changes of a gap shouldn't be trusted. In GaN with 31% Sc, the steps between facing columns are 2% larger for the metals, and 15% smaller for N, than those imaged in a film that its authors modelled at that share (arXiv:2312.08645).", "wall_energy_mJ_per_m2": {"r²SCAN+rVV10": 287, "r²SCAN": 270, "PBEsol": 261, "LDA": 283, "HSE06": 259}, "agreement": "The methods agree on the sign of the wall's energy, and span 10% of the largest value.", "frame": "The wall lies in the xy plane, with the domain A above it and B below, and a step moves it upwards, so that B grows. From the non-polar parent, A's cations are shifted against its anions towards +x, and B's towards −x, and at a 90° wall both towards +z as well. A row is a line of atoms along x.", "steps": [{"band": 1, "cations_in_the_rows_that_reverse": {"Ga": 3, "Sc": 1}, "barrier_upwards_and_downwards_eV": {"r²SCAN+rVV10": [0.844, 0.78], "r²SCAN": [0.849, 0.79], "PBEsol": [0.814, 0.766], "LDA": [0.845, 0.796], "HSE06": [0.862, 0.805]}}, {"band": 2, "cations_in_the_rows_that_reverse": {"Ga": 3, "Sc": 1}, "barrier_upwards_and_downwards_eV": {"r²SCAN+rVV10": [0.672, 0.938], "r²SCAN": [0.686, 0.942], "PBEsol": [0.658, 0.889], "LDA": [0.67, 0.925], "HSE06": [0.7, 0.948]}}, {"band": 3, "cations_in_the_rows_that_reverse": {"Ga": 3, "Sc": 1}, "barrier_upwards_and_downwards_eV": {"r²SCAN+rVV10": [0.718, 0.717], "r²SCAN": [0.713, 0.713], "PBEsol": [0.67, 0.662], "LDA": [0.713, 0.701], "HSE06": [0.709, 0.712]}}], "in_r²SCAN+rVV10": {"lattice_Å": {"a": 3.262, "c": 5.216}, "shift_between_the_domains_as_a_share_of_the_pure_host's": 0.968, "wall's_area_in_the_cell_Å2": 90.0, "pure_host's_wall_energy_mJ_per_m2": 390, "bonds_and_charges": {"about": "An ion's neighbours are the counter-ions within 1.27 times the mean of its three shortest bonds.", "in_a_single_domain": {"Ga": {"ions_by_number_of_neighbours": {"4": 81}, "shortest_mean_longest_bond_Å": [1.917, 1.958, 2.005], "least_and_most_Bader_charge": [1.63, 1.66]}, "N": {"least_and_most_Bader_charge": [-1.8, -1.65]}, "Sc": {"ions_by_number_of_neighbours": {"4": 27}, "shortest_mean_longest_bond_Å": [2.038, 2.069, 2.102], "least_and_most_Bader_charge": [1.88, 1.91]}}, "within_2.9_Å_of_the_walls": {"Ga": {"ions_by_number_of_neighbours": {"4": 36}, "shortest_mean_longest_bond_Å": [1.9, 1.955, 2.049], "least_and_most_Bader_charge": [1.63, 1.67]}, "N": {"least_and_most_Bader_charge": [-1.79, -1.65]}, "Sc": {"ions_by_number_of_neighbours": {"4": 12}, "shortest_mean_longest_bond_Å": [2.006, 2.063, 2.113], "least_and_most_Bader_charge": [1.88, 1.91]}}}}, "gap_on_the_k-mesh,_which_misses_Γ,_in_a_single_domain_and_with_the_walls_eV": {"r²SCAN+rVV10": [3.59, 3.47], "HSE06": [4.4, 4.28]}, "structure_in_r²SCAN+rVV10": {"about": "The atoms within 2.9 Å of the plane where the domains were joined, in Å.", "cell": [[10.432, 0.0, 0.0], [0.0, 8.63, 0.0], [0.038, 3.055, 28.934]], "atoms": ["Ga -0.450 2.465 -2.867", "N 8.012 2.494 -2.893", "Ga 2.111 4.250 -2.497", "N 0.157 4.303 -2.514", "Ga 7.388 4.327 -2.478", "N 5.458 4.433 -2.420", "Ga -0.527 8.025 -1.769", "N 2.827 8.100 -1.831", "Sc 4.884 7.975 -1.831", "N 7.913 8.012 -1.790", "Ga 2.160 1.226 -1.514", "N 0.151 1.215 -1.491", "Ga 7.385 1.265 -1.523", "N 5.418 1.261 -1.552", "Ga -0.424 4.964 -0.771", "N 2.768 4.783 -0.765", "Ga 4.758 4.939 -0.698", "N 8.029 4.951 -0.765", "Sc 2.262 6.754 -0.393", "N 0.151 6.775 -0.447", "Ga 7.345 6.703 -0.411", "N 5.316 6.711 -0.259", "Ga 0.273 1.853 0.355", "N 2.320 1.793 0.387", "Sc 5.369 1.869 0.397", "N 7.464 1.926 0.300", "Ga 2.841 3.608 0.780", "N -0.340 3.653 0.712", "Ga 8.093 3.676 0.721", "N 4.817 3.776 0.844", "Ga 0.246 7.411 1.397", "N 2.235 7.462 1.537", "Ga 5.496 7.324 1.574", "N 7.466 7.282 1.417", "Ga 2.920 0.592 1.850", "N -0.332 0.594 1.685", "Sc 8.035 0.589 1.746", "N 4.898 0.510 1.925", "Ga 0.256 4.298 2.452", "N 2.196 4.173 2.512", "Ga 5.533 4.308 2.540", "N 7.487 4.283 2.475", "N -0.352 6.131 2.711", "Ga 8.117 6.111 2.781"]}, "run_times": ["r²SCAN+rVV10 relaxation of the unit cell, with starts or steps proposed by the learned potential PET-MAD, and its Berry phases (4 atoms): 25 s on 8 vCPUs (AMD EPYC).", "r²SCAN+rVV10 relaxations and elastic bands of a clean wall in the DFT code, with starts or steps proposed by the learned potential PET-MAD (108 atoms): 1,706 s on 8 vCPUs (AMD EPYC).", "r²SCAN+rVV10 single points, with a search for lower electronic states (108 atoms): 219 s on 8 vCPUs (AMD EPYC).", "r²SCAN+rVV10 relaxations of the alloy's two single domains, in the DFT code, with starts or steps proposed by the learned potential PET-MAD (216 atoms): 313 s on 16 vCPUs (AMD EPYC).", "r²SCAN+rVV10 relaxations of the alloy with the wall at one place, in the DFT code, with starts or steps proposed by the learned potential PET-MAD, 5 runs (216 atoms): 221 to 447 s each on 16 vCPUs (AMD EPYC, AMD EPYC 9755, Intel Xeon).", "r²SCAN+rVV10 elastic bands of one step of the wall, in the DFT code, with starts or steps proposed by the learned potential PET-MAD, 3 runs (216 atoms): 2,224 to 3,987 s each on 16 vCPUs (Intel Xeon, Intel Xeon 6975P-C).", "r²SCAN+rVV10 single points, with a search for lower electronic states (216 atoms): 2,273 s on 16 vCPUs (Intel Xeon).", "r²SCAN relaxation of the unit cell, with starts or steps proposed by the learned potential PET-MAD, and its Berry phases (4 atoms): 25 s on 8 vCPUs (AMD EPYC).", "r²SCAN single points, with a search for lower electronic states (216 atoms): 2,039 s on 16 vCPUs (Intel Xeon).", "PBEsol relaxation of the unit cell, with starts or steps proposed by the learned potential PET-MAD, and its Berry phases (4 atoms): 22 s on 8 vCPUs (AMD EPYC).", "PBEsol single points, with a search for lower electronic states (216 atoms): 483 s on 16 vCPUs (AMD EPYC).", "LDA relaxation of the unit cell, with starts or steps proposed by the learned potential PET-MAD, and its Berry phases (4 atoms): 28 s on 8 vCPUs (AMD EPYC).", "LDA single points, with a search for lower electronic states (216 atoms): 494 s on 16 vCPUs (AMD EPYC).", "HSE06 relaxation of the unit cell, with starts or steps proposed by the learned potential PET-MAD (4 atoms): 28 s on 8 vCPUs (AMD EPYC).", "HSE06 single points, with a search for lower electronic states (216 atoms): 255 s on one H100."]}